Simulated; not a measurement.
{"film": "amorphous In–Hf–Zn oxide (In:Hf:Zn = 3:1:2)", "defect": "one added H", "series": "Added H atoms in amorphous In–Hf–Zn oxide (In:Hf:Zn = 3:1:2), from site to site", "method": "Plane-wave PAW DFT in our DFT code, at the one k-point (¼, ¼, ¼) and at the film's own fixed lattice. r²SCAN found the structures, with the middle of a smooth cutoff at 330 eV in the searches and then at 540 eV. HSE06, DD-PBE0 and HISS are single points at those structures, at 510 eV. DD-PBE0 has 1/ε∞ = 0.251 of exact exchange, by the film's calculated ε∞, and HISS is a double range-separated hybrid. An even number of electrons was relaxed without spin, and then tested for a lower magnetic state in r²SCAN, but in the hybrids only at saddles with a narrow gap. \"HSE06, relaxed\" is no single point, but has each structure converged again in HSE06. At each charge DFT relaxed starting structures about the site, and for a full shell that stayed there a learned potential proposed more. The lowest form at the site was taken, which needn't be the lowest in the cell. Where hops were searched, it then settled, step by step, into any lower minimum that it reaches with its electrons kept, either over less than 0.2 eV or, if that minimum is no hop away, by a way no higher than its lowest hop. Values are for the settled form unless they say otherwise. H was searched throughout one sphere, of radius 3.5 Å about an O, so its forms lie at different places. At +1 it's a hydroxyl. At −1 it was searched as H⁻ on metal, and separately as a hydroxyl beside two electrons that metals trap within 4.2 Å of the H, and a level takes the lower of those in each method unless it says otherwise. That second search mostly began by drawing two metals together as the O between them made way, or by making room for a lone pair on any Sn, Sb or Ge. It had no learned potential, hops or settling, so how fast its form arises is unknown, and charge 0 wasn't started from it. A formation energy has the Fermi level at the conduction edge, counts O from ½O₂ and H from ½H₂ at rest, and has Kumagai and Oba's correction for a charge's images. A level (q/q′) is the Fermi level at which those charges tie. Levels are counted from the same method's conduction edge in the perfect cell, with its atoms at rest, so a negative one is in the gap and a positive one in the band. That edge is at Γ, from a 2×2×2 mesh. Electrons that spread over more than a quarter of the atoms are the band's, and give no value. Atoms' shares and charges, lengths and harmonic wavenumbers are r²SCAN's. A free energy adds the ideal gas and three modes for each atom that comes or goes, and no other change in the film's vibrations or edges. To see whether the glass itself had relaxed, each full shell's form was undone, with any missing O put back in the best of up to 25 holes. A form one hop away wasn't, and may include such a gain. It's the end of one of the lowest few hops, and others may end lower. A metal counts as bonded to O and to H within 2.65 and 2.45 Å for In, 2.75 and 2.45 Å for Hf and 2.5 and 2.25 Å for Zn. A bond to O is broken or made if it passes that by 0.15 Å on both sides. Coordinates are in Å from the O, the vacant site, the H or the middle of two H.", "film's_making": "The film is modelled by 6 cubic and periodic cells of 145 atoms, with no surface and no hydrogen of their own. They're fully oxidised (In at +3, Hf at +4, Zn at +2), so no cation dopes them, and they have no carriers. A learned potential cooled each from a melt, at 30 K/ps from 1,900 to 700 K, at no pressure. Its cations began mixed at random, and cells so small can't show whether they would separate. 1 more of this film's cells was dropped for beginning to crystallise. r²SCAN relaxed the cells to zero pressure, though a cube keeps a shear stress, mostly of 1 to 2 GPa, and aged them: it put a vacancy (neutral, and +2) or a proton at each O, or a hydride beside each metal atom, relaxed, undid that and relaxed again, and kept forms that were over 0.04 eV lower with no O–O or metal–metal bond. A wider search can still find lower ones. A sputtered or ALD film isn't made so, and its structure may differ.", "known_errors": "A random sample of defects was repeated, across some tens of amorphous oxides of In or Sn with various other cations. At the same structures, 34 r²SCAN levels differed in VASP by 0.03 eV, and 70 formation energies by 0.05 (root mean squares; 2 and 4% of the gap). From each method's conduction edge, 136 levels lay on average 0.53 eV higher in r²SCAN than in the RPA with G₀W₀'s edge, and 0.38 higher in HSE06 (20 and 14% of G₀W₀'s gap). DD-PBE0's and HISS's differed from the RPA's by 2 and 4% of it (root mean squares), though their gaps are 19 and 23% wider. None of those was a one-electron level, or that of a hydroxyl's own search. At 16 sites in ten oxides with other cations than In, Ga and Zn, about 50% more starts were added to r²SCAN's search for a hydroxyl at −1. Fourteen kept their energy within 0.05 eV. One came out 0.09 eV higher, and one 0.74 lower, which lowers its level by about a third of r²SCAN's gap. The following tests are of the same methods in amorphous In–Ga–Zn oxides. At 34 sites r²SCAN's search was repeated with twice the effort and another seed. Of their 60 forms, 49 kept their energy within 0.05 eV. Seven came out lower, by up to 0.4 eV (about 30% of r²SCAN's gap), and four higher, by up to 0.75. Forms in five compositions were relaxed again in cells eight times as large, in r²SCAN at the lower cutoff and with no new search. Some bare vacancies then gave their electrons to the band, and fell by 0.4 to 1.5 eV (30% of r²SCAN's gap or more), so the small cell can hold forms that a film wouldn't. They were all three neutral ones whose filled level lay within 0.3 eV of the conduction edge, three of 13 from there to 0.7, and seven of nine at +1 within 0.6, but none of 13 deeper forms. With electrons kept at the defect, 39 levels moved by 0.05 eV (root mean square; 4% of that gap), and 81 formation energies by 0.06, but 20 others, in which more than five atoms move over 0.5 Å, by 0.18 (15%). Those tests were made before the hydroxyl was searched at −1. With about twice the starts its energy stayed within 0.05 eV at 17 of 24 sites, fell at six, by up to 0.3 eV (about 25% of r²SCAN's gap), and rose at one, by 0.4. A site then also starts from the whole cell's other minima, which lowered about one in eight, by a median of 0.3 eV and up to 1.2. Others may be missed by as much. In cells eight times as large, 20 forms with two electrons trapped beside one H were relaxed again too. Five of the nine whose filled level lay over r²SCAN's conduction edge or within 0.3 eV of it gave them to the band, but none of 11 deeper ones. With their electrons kept, their levels moved by 0.05 eV (root mean square; 3% of r²SCAN's gap). With the hydroxyl, 13 r²SCAN levels differed in VASP by 0.02 eV (2% of the gap), and 11 lay on average 0.57 eV over the RPA's, HSE06's 0.36 over, DD-PBE0's 0.04 under and HISS's 0.06 over (19, 12, 1 and 2% of G₀W₀'s gap). The correction for images puts its whole charge at the H, which by a model of two point charges lowers its level by about 0.02 eV.", "lab_check": "Nothing that this method gives for defects in this film has been checked against measurements. Against six measured amorphous oxides with Sn or Mg, HSE06's gaps were on average 31% too narrow, and HISS's and DD-PBE0's 12 and 15% off (root mean squares). What follows is of the same method in oxides of In, Ga and Zn alone. We found no measured thermodynamic level or formation energy of this defect in an amorphous film, so those and their trends with composition are unchecked. r²SCAN and HSE06 make H a shallow donor in crystalline ZnO, In₂O₃ and β-Ga₂O₃, as H or muonium is observed to be, while DD-PBE0 and HISS put its (+1/−1) level 0.3 eV under β-Ga₂O₃'s conduction edge. In dense amorphous InGaZnO₄ each method makes the lowest H⁺ stabler than the lowest H⁻ up to the conduction edge, in all eight cells, and in HSE06 no neutral atom was stable at any of 58 sites, as measured carriers and muons imply. A hydroxyl beside two trapped electrons, which was searched after that check, is stabler than the cell's lowest H⁺ at the edge in one of them in DD-PBE0 and HISS, and in none in r²SCAN or HSE06. With no bar set, H⁻'s filled level there (at the 50 or so sites where it stood out from the valence band) was on average 27% shallower in HSE06 than a measured state that grows with H but may be OH's, and 3 to 6% deeper in HISS and DD-PBE0. Five of hydrogen's harmonic wavenumbers in crystalline ZnO and In₂O₃ were 5.3% from measured ones in r²SCAN (root mean square, with the stretches' anharmonicity taken out), which just misses our bar of 5%. HSE06's gap of amorphous InGaZnO₄ is 21% under measured ones, and DD-PBE0's and HISS's are 8 to 9% over.", "cell": {"atoms": "In30 Hf10 Zn20 O85", "side_Å": 12.2, "film's_density_g/cm³": 7.16}, "site": "cell 1, site 124, an O that was chosen at random, apart from its cell's others", "cell's_gap_eV": {"r²SCAN": 1.52, "HSE06": 2.61, "DD-PBE0": 3.32, "HISS": 3.49, "HSE06, relaxed": 2.67}, "calculated_static_permittivity_in_the_correction": 17.2, "charges": [{"charge": "+1", "starting_structures": "56, of which 9 went to another place or bonding", "hydrogen_is": "a hydroxyl", "hydrogen": [{"nearest_O_Å": 0.983, "next_O_Å": 1.71, "between_those_O_Å": 2.41, "nearest_O's_metals": "In at 2.13 Å (6 O), Hf at 2.32 Å (7 O), In at 2.54 Å (6 O)", "Bader_charge_e": 0.61}], "from_the_chosen_site_Å": 3.2, "film's_change": {"furthest_move": "O by 2.07 Å", "move_over_0.5_Å": "3 O, 1 In and 3 Zn", "bonds_broken": "1 In–O and 5 Zn–O", "bonds_made": "3 In–O, 1 Hf–O and 3 Zn–O"}, "atoms_within_3.5_Å_xyz": "H 0.00 0.00 0.00; O 0.57 0.72 0.36; O -0.80 -1.19 0.94; Hf -0.36 0.25 2.43; O 0.02 -1.83 -1.73; In 0.64 2.44 -0.88; In 1.27 -0.33 -2.59; In 2.76 -0.37 1.04; In 0.11 -2.97 0.07; O -0.36 1.15 -2.79; O 1.50 -0.63 2.65; O 2.87 -0.73 -0.99; O -1.89 1.65 2.02; Zn -2.62 1.98 -0.10; O -1.18 3.21 -0.11; In -2.81 -1.70 1.15", "H's_wavenumbers_cm⁻¹": [3373, 939, 880], "formation_energy_eV": {"r²SCAN": -0.86, "HSE06": -0.59, "DD-PBE0": -0.28, "HISS": -0.13, "HSE06, relaxed": -0.56}, "of_which_the_images'_correction_in_r²SCAN_eV": 0.07}, {"charge": "0", "searched_without": "any start from the hydroxyl beside trapped electrons, which with one electron may be a form too, and the lowest", "starting_structures": "2, of which 1 trapped their charge elsewhere in the film and 1 gave electrons to the conduction band", "no_form": "r²SCAN found none here, and the hybrids weren't tried."}, {"charge": "−1", "searched_as": "H⁻ on metal", "starting_structures": "45, of which 9 went to another place or bonding and 3 gave electrons to the conduction band", "hydrogen_is": "H on metal", "hydrogen": [{"nearest_O_Å": 2.507, "its_metals": "In at 1.79 Å (4 O), In at 1.90 Å (5 O)", "Bader_charge_e": -0.42}], "from_the_chosen_site_Å": 2.2, "film's_change": {"furthest_move": "O by 0.65 Å", "move_over_0.5_Å": "1 O", "bonds_broken": "1 In–O"}, "atoms_within_3.5_Å_xyz": "H 0.00 0.00 0.00; In -1.13 1.31 0.45; In 1.90 0.06 -0.01; O 1.00 -2.22 0.57; O -1.25 -1.24 -1.79; O 1.57 2.16 -0.10; O -1.02 0.75 2.56; O 1.83 -0.50 -2.16; O -2.88 0.17 0.14; O -1.71 1.85 -1.68; O 2.25 0.33 2.02; In -0.43 -2.96 -0.88; Zn 0.58 -2.23 2.48; Zn 0.83 0.82 3.22; In 0.03 -0.80 -3.34", "H's_wavenumbers_cm⁻¹": [1714, 1034, 551], "highest_filled_Kohn–Sham_level_with_over_8%_on_H,_where_near_or_over_the_valence_edge_eV": {"HISS": -3.42}, "formation_energy_eV": {"r²SCAN": 0.36, "HSE06": 0.14, "DD-PBE0": -0.2, "HISS": -0.43, "HSE06, relaxed": 0.09}, "of_which_the_images'_correction_in_r²SCAN_eV": 0.09, "to_add_for_a_free_energy_eV": {"for its H, against 0.05 bar of H₂": {"100 °C": 0.32}}}, {"charge": "−1", "searched_as": "a hydroxyl beside two trapped electrons", "starting_structures": "98, of which 18 gave electrons to the conduction band, 19 went to another place or bonding and 13 trapped their charge elsewhere in the film", "hydrogen_is": "a hydroxyl", "hydrogen": [{"nearest_O_Å": 0.972, "next_O_Å": 2.87, "between_those_O_Å": 2.75, "nearest_O's_metals": "In at 2.18 Å (6 O), In at 2.22 Å (6 O)", "Bader_charge_e": 0.51}], "trapped_electrons": {"of_the_highest_filled_level": "In with 3 O has 26% (and gains 0.82 e), In with 5 O has 8% (and gains 0.23 e)", "closest_of_those_metals": "In–In at 3.03 Å, against 3.53 in the perfect film"}, "from_the_chosen_site_Å": 2.8, "film's_change": {"furthest_move": "Zn by 1.53 Å", "move_over_0.5_Å": "4 Zn, 5 In and 8 O", "bonds_broken": "5 In–O and 6 Zn–O", "bonds_made": "5 In–O and 5 Zn–O"}, "atoms_within_3.5_Å_xyz": "H 0.00 0.00 0.00; O 0.29 -0.86 -0.35; In 1.48 2.07 -0.66; In -1.36 -1.58 -1.64; In 2.25 -1.37 0.46; Zn -1.42 -0.01 2.39; In -1.45 2.43 0.02; O 2.73 0.32 -0.81; O -1.86 0.38 -2.26; O -0.92 -2.10 2.15; O 1.25 1.23 -2.70; O 1.89 -0.72 2.50; O -1.41 1.98 2.24; O 1.93 2.32 1.40; O -2.90 -1.64 -0.26; O 0.19 -1.28 -3.21; Hf 2.18 -0.62 -2.65", "H's_wavenumbers_cm⁻¹": [3553, 910, 518], "trapped_electrons'_Kohn–Sham_level_eV": {"r²SCAN": -0.54, "HSE06": -1.08, "DD-PBE0": -1.76, "HISS": -1.54, "HSE06, relaxed": -1.14}, "formation_energy_eV": {"r²SCAN": 0.12, "HSE06": -0.25, "DD-PBE0": -0.57, "HISS": -0.7, "HSE06, relaxed": -0.25}, "of_which_the_images'_correction_in_r²SCAN_eV": 0.04, "relaxed_at_+1,_in_r²SCAN_at_the_lower_cutoff": {"over_the_form_given_at_+1_eV": 0.36, "film's_furthest_atom_from_its_first_place_Å": 1.34}}], "level_(+1/−1)_from_the_conduction_edge_eV": {"r²SCAN": 0.49, "HSE06": 0.17, "DD-PBE0": -0.15, "HISS": -0.28, "HSE06, relaxed": 0.15}, "that_level_with_each_form_at_−1_eV": {"searched as H⁻ on metal": {"r²SCAN": 0.61, "HSE06": 0.36, "DD-PBE0": 0.04, "HISS": -0.15, "HSE06, relaxed": 0.32}, "searched as a hydroxyl beside two trapped electrons": {"r²SCAN": 0.49, "HSE06": 0.17, "DD-PBE0": -0.15, "HISS": -0.28, "HSE06, relaxed": 0.15}}, "stable_charge_at_the_conduction_edge,_before_any_hop": {"r²SCAN": "+1", "HSE06": "+1", "DD-PBE0": "−1", "HISS": "−1", "HSE06, relaxed": "+1"}, "those_methods_agree_on_it": false, "notes": ["At charge +1, the film doesn't go back once the defect is undone, but in r²SCAN stays 0.20 eV over where it began.", "In the second form at −1, a start whose charge was trapped further off, and so doesn't count as this defect's, lay 0.1 eV lower in the search.", "In the second form at −1, the film doesn't go back once the defect is undone, but in r²SCAN stays 0.36 eV over where it began."], "note_on_the_runs": "A run of rough relaxations has up to four, with the time of all and the steps of the longest.", "run_times": ["rough r²SCAN relaxations of a search, in our DFT code, 60 runs (145 to 146 atoms): 49 to 2,350 s each on 4 vCPUs (AMD EPYC, AMD EPYC 9755, Intel Xeon).", "relaxations with a learned potential, and not DFT, 2 runs (146 atoms): 3 to 4 s each on one shared H100.", "r²SCAN relaxation and single point, in our DFT code, 6 runs (145 to 146 atoms): 287 to 665 s each on 8 vCPUs (AMD EPYC, AMD EPYC 9755, Intel Xeon).", "single points in HSE06, DD-PBE0, HISS, with the search for lower states, in our DFT code, 4 runs (145 to 146 atoms): 41 to 61 s each on one H100.", "HSE06 relaxation and single point, in our DFT code, 4 runs (145 to 146 atoms): 22 to 27 s each on one H100.", "r²SCAN force constants by finite differences, in our DFT code, 3 runs (146 atoms): 397 to 1,121 s each on 8 vCPUs (AMD EPYC 9755, Intel Xeon).", "the molecule H₂ in each method, in our DFT code (2 atoms): 128 s on 8 vCPUs (AMD EPYC).", "single points in r²SCAN, HSE06, DD-PBE0, HISS, with the search for lower states, in our DFT code (145 atoms): 115 s on one H100.", "single points in HSE06, with the search for lower states, in our DFT code (145 atoms): 39 s on one H100."]}